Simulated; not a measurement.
{"material": "amorphous HfAl₂O₅", "defect": "interstitial Cl", "method": "These results are calculated by density functional theory, in the hybrid HSE06 unless a key names another functional. The film is modelled by 6 periodic cells, with no surface, which were chosen from 8 for a low energy and a wide gap. First the learned potential PET-MAD-S 1.6 quenched them from the melt at about 70 K/ps, with springs to keep hot anions from pairing. r²SCAN then aged each by keeping whichever of over 100 local disturbances lowered it, and r²SCAN+rVV10 relaxed it to zero stress. Plain r²SCAN then relaxed its atoms once more. Each site is a random hollow of a cell. The film only relaxes about the defect, and isn't melted or annealed with it, so an impurity that was there during growth may be bonded otherwise. The search can move the defect by a bond or more, and to another place at each charge. Our plane-wave PAW DFT code relaxed each charge at fixed volume and spin, first in r²SCAN (500 eV) from distorted starts and from the neighbouring charges' structures, and then in HSE06 (450 eV) from the best of those, at the k-point (¼, ¼, ¼), with Γ too for the band edges. Spin–orbit coupling and zero-point motion are left out. Charged cells have Kumagai and Oba's correction, and vertical levels that of Gake et al., both in our own code, with the film's dielectric constants from perturbation theory in r²SCAN, at Γ in one to three of its cells.", "known_error": "In our tests, mostly on vacancies, H and main-group guests in oxides and nitrides, a site's thermodynamic level in HSE06 moved by 0.05 eV in VASP at the same structures (root mean square), by 0.2 in a cell four times as large, and by 0.2 with 60% more starts, which moved a mean of six sites by 0.1. Most hardly moved, and a few by 1 eV or more. Those starts moved HSE06's vertical levels by 0.4 eV, and formation energies in both HSE06 and r²SCAN by 0.2, apart from two sites in Si₃N₄. Where we compared them, HSE06's gaps of such cells lay from about 1.5 eV under measured ones (SiO₂ and AlN) to about 1 over (Nb₂O₅), so whether a level near an edge is in a real film's gap isn't settled.", "check_against_measurements": "In HSE06, eleven vertical levels in amorphous oxides were 0.9 eV from measured absorption, photoemission and detrapping energies (root mean square), which misses our bar of 0.6, though an absorption also has the attraction that these leave out. The error in a change was 1.2 eV, against 2.1 for predicting none. HSE06's thermodynamic levels in two silicate glasses failed against redox potentials in melts: under 80% of pairs were in order, and changes were worse than predicting none. A melt compensates each charge and these cells don't, and the errors follow the defect's charge, by about 1 eV for each unit.", "definitions": "A level is the Fermi level at which two relaxed charges are equal in energy, whatever barrier lies between them. A vertical level keeps the atoms of its first charge, and has no attraction between electron and hole. Each method's edges are its own highest filled and lowest empty levels of the same cell with nothing added. They can be tail states, and they and the film's own traps can lie on the miscoordinated atoms that a fast quench leaves. U is the level at which a charge gains an electron less that at which it loses one. It is given only at sites where every carrier is on or beside the defect, so its mean needn't be the difference of the mean levels. A carrier counts as spread if under about half of it lies in a sphere of 15 atoms' volume. So small a cell can't hold a shallow, hydrogen-like state. A state with no unpaired electron is spin-restricted. Each method has its own state of each charge, which is the lowest that it found, except that one with a spread carrier has to be 0.7 eV lower to count, and one with a carrier trapped elsewhere 0.5 eV. Charges that weren't tried can be lower, as the film itself can trap further carriers. A bond is any contact within 0.45 Å of the covalent radii's sum that no third atom bridges at over 80°. Formation energies have the Fermi level at the method's own valence edge, and exchange atoms with Cl₂ molecules. They leave out what the glass itself gained, where undoing the defect shows a gain. An atom's spin or share is that in its Voronoi cell.", "charges_tried": ["+1", "0", "−1"], "site": "4 of 6", "place_angstrom": [9.87, 3.62, 5.76], "the_host_cells_atoms_by_number_of_bonds_in_r2scan": {"Al": {"4": 11, "5": 14, "6": 3}, "Hf": {"5": 1, "6": 5, "7": 7, "8": 1}, "O": {"3": 56, "4": 14}}, "structure_before_relaxing_made_from_the_r2scan_host": {"lattice_angstrom": [[10.934, -0.14, -0.253], [-0.141, 10.723, 0.307], [-0.256, 0.307, 10.741]], "positions_angstrom": {"Al1": [0.9, 2.64, 5.91], "Al2": [6.84, 1.38, 4.79], "Al3": [3.0, 7.56, 7.32], "Al4": [10.13, 5.94, 3.9], "Al5": [8.46, 6.09, 8.1], "Al6": [3.9, 10.09, 0.85], "Al7": [1.89, 6.0, 2.63], "Al8": [7.35, 5.9, 5.12], "Al9": [3.39, 3.3, 1.44], "Al10": [8.33, 7.01, 1.86], "Al11": [2.04, 9.38, 3.43], "Al12": [5.08, 3.22, 9.23], "Al13": [4.95, 5.26, 10.71], "Al14": [5.94, 6.22, 2.27], "Al15": [8.97, 0.22, 1.01], "Al16": [9.82, 8.04, 5.86], "Al17": [10.55, 1.04, 7.69], "Al18": [1.89, 9.73, 9.58], "Al19": [10.2, 8.96, 8.16], "Al20": [4.28, 7.53, 0.59], "Al21": [4.8, 0.83, 2.6], "Al22": [3.01, 4.69, 5.43], "Al23": [5.06, 3.91, 3.64], "Al24": [5.84, 6.25, 7.98], "Al25": [6.7, 0.94, -0.03], "Al26": [0.56, 5.75, 6.93], "Al27": [4.24, 2.04, 6.36], "Al28": [8.37, 3.32, 3.87], "Hf29": [4.0, 7.22, 4.4], "Hf30": [5.2, 9.39, 6.72], "Hf31": [0.33, 3.38, 2.32], "Hf32": [2.12, 2.41, 9.11], "Hf33": [7.44, 0.82, 7.65], "Hf34": [1.56, 6.05, 10.22], "Hf35": [10.25, 0.5, 3.95], "Hf36": [8.27, 3.82, 0.59], "Hf37": [10.69, 8.16, 0.79], "Hf38": [6.69, 8.68, 10.14], "Hf39": [0.94, 0.61, 0.81], "Hf40": [10.09, 3.58, 8.93], "Hf41": [7.44, 9.19, 4.22], "Hf42": [1.86, 10.45, 6.56], "O43": [3.47, 10.21, 2.67], "O44": [1.66, 6.58, 8.1], "O45": [9.22, 10.41, 8.23], "O46": [0.13, 1.85, 9.86], "O47": [1.21, 11.11, 8.51], "O48": [4.93, 4.64, 1.82], "O49": [6.63, 3.05, 3.89], "O50": [6.11, 0.31, 3.58], "O51": [8.25, 7.4, 5.01], "O52": [1.39, 4.44, 6.02], "O53": [7.1, 5.65, 6.84], "O54": [1.16, 10.37, 4.58], "O55": [1.91, 2.19, 1.54], "O56": [6.97, 10.4, 6.09], "O57": [7.01, 7.81, 2.64], "O58": [2.44, 1.8, 5.98], "O59": [3.19, 5.27, 3.77], "O60": [5.22, 0.73, 0.87], "O61": [6.11, 3.84, 10.69], "O62": [9.22, 3.45, 2.39], "O63": [10.06, 10.07, 0.39], "O64": [6.19, 1.78, 9.06], "O65": [8.75, 7.68, 0.3], "O66": [9.27, 7.61, 7.56], "O67": [0.29, 8.8, 9.83], "O68": [1.02, 6.71, 1.07], "O69": [3.43, 6.35, 10.47], "O70": [-0.01, 1.0, 6.14], "O71": [8.74, 4.92, 4.53], "O72": [2.76, 9.15, 8.17], "O73": [6.19, 1.91, 6.39], "O74": [0.29, 9.06, 6.97], "O75": [4.41, 7.23, 2.35], "O76": [7.53, 10.19, 0.2], "O77": [0.53, 2.8, 7.7], "O78": [6.3, 9.81, 8.47], "O79": [2.5, 0.6, 10.35], "O80": [4.18, 0.24, 6.24], "O81": [8.42, 4.79, 9.39], "O82": [3.49, 6.19, 6.14], "O83": [5.21, 9.02, 0.2], "O84": [3.61, 3.36, 10.44], "O85": [7.11, 7.07, 8.9], "O86": [5.04, 4.98, 8.83], "O87": [10.49, 1.15, 1.88], "O88": [10.36, 3.62, 0.23], "O89": [-0.1, 6.77, 5.61], "O90": [3.15, 8.67, 5.77], "O91": [0.32, 2.59, 4.22], "O92": [8.98, 2.14, 7.96], "O93": [8.61, 1.71, 4.59], "O94": [10.08, 5.15, 7.61], "O95": [7.62, 5.42, 1.79], "O96": [0.99, 9.52, 2.05], "O97": [8.11, 1.76, 0.65], "O98": [5.64, 8.34, 5.02], "O99": [4.2, 2.47, 2.83], "O100": [4.32, 3.54, 5.32], "O101": [2.15, 4.62, 1.44], "O102": [9.31, 9.54, 5.07], "O103": [4.77, 7.62, 7.74], "O104": [9.88, 7.18, 2.62], "O105": [5.92, 6.62, 0.36], "O106": [5.86, 5.68, 4.08], "O107": [2.15, 7.62, 3.52], "O108": [1.23, 4.25, 9.55], "O109": [3.85, 2.57, 8.04], "O110": [8.52, 10.3, 2.91], "O111": [0.46, 5.19, 3.32], "O112": [2.63, 8.92, 11.02], "Cl113": [9.87, 3.62, 5.76]}}, "gap_in_hse06_ev": 5.54, "gap_in_r2scan_ev": 4.41, "levels": [{"charges": "+1/0", "above_valence_edge_in_hse06_ev": 1.79, "below_conduction_edge_in_hse06_ev": 3.75, "above_valence_edge_in_r2scan_ev": 0.76}, {"charges": "0/−1", "above_valence_edge_in_hse06_ev": 1.24, "below_conduction_edge_in_hse06_ev": 4.3, "above_valence_edge_in_r2scan_ev": 0.49}, {"charges": "+1/−1", "above_valence_edge_in_hse06_ev": 1.51, "below_conduction_edge_in_hse06_ev": 4.03, "above_valence_edge_in_r2scan_ev": 0.62}], "vertical_levels": [{"from_charge": "+1", "to_charge": "0", "above_valence_edge_in_hse06_ev": 4.98, "below_conduction_edge_in_hse06_ev": 0.56}, {"from_charge": "0", "to_charge": "+1", "above_valence_edge_in_hse06_ev": -0.52, "below_conduction_edge_in_hse06_ev": 6.06, "notes_on_hse06": ["Here it lies within the valence band."]}, {"from_charge": "0", "to_charge": "−1", "above_valence_edge_in_hse06_ev": 3.31, "below_conduction_edge_in_hse06_ev": 2.23}], "u_by_charge_in_hse06_ev": {"0": -0.55}, "states_in_hse06": [{"charge": "+1", "unpaired_electrons": 0, "carriers": "on or beside the defect", "lowest_of_the_charges_tried_at_fermi_levels": "below 1.51 eV", "formation_energy_in_hse06_ev": 0.36, "formation_energy_in_r2scan_ev": 0.94, "correction_included_in_hse06_ev": 0.33, "bonds_of_the_added_Cl": "O at 1.69 Å", "new_bonds_between_anions": ["O92–Cl113 at 1.69 Å"], "other_minima": [{"uncorrected_energy_over_this_in_hse06_ev": 1.24, "unpaired_electrons": 2, "carriers": "some trapped elsewhere in the film"}], "unpaired_electrons_tried_in_either_method": [0, 2], "starts": {"HSE06": 2, "r²SCAN": 17}, "largest_force_ev_per_angstrom": 0.022, "relaxed_positions_of_atoms_that_moved_over_0.15_angstrom": {"Hf33": [7.36, 0.68, 7.63], "Hf40": [10.22, 3.68, 9.02], "O66": [9.17, 7.74, 7.56], "O92": [8.95, 2.26, 7.78], "O93": [8.57, 1.62, 4.41], "O94": [10.32, 5.46, 7.97], "Cl113": [8.83, 3.42, 6.56]}}, {"charge": "0", "unpaired_electrons": 1, "carriers": "on or beside the defect", "formation_energy_in_hse06_ev": 2.14, "formation_energy_in_r2scan_ev": 1.7, "bonds_of_the_added_Cl": "Al at 2.66 Å", "atoms_with_most_spin": [{"atom": "Cl113", "spin": 0.46}, {"atom": "O92", "spin": 0.45, "from_the_added_atom_angstrom": 2.3, "bonds": "Al at 1.95, Hf at 2.13, Hf at 2.13 Å"}], "unpaired_electrons_tried_in_either_method": [1], "starts": {"HSE06": 1, "r²SCAN": 16}, "largest_force_ev_per_angstrom": 0.009, "relaxed_positions_of_atoms_that_moved_over_0.15_angstrom": {"O71": [8.65, 5.03, 4.34], "O92": [9.0, 2.05, 8.16], "O93": [8.56, 1.61, 4.39], "O94": [10.34, 5.46, 8.04], "Cl113": [8.92, 3.51, 6.45]}}, {"charge": "−1", "unpaired_electrons": 0, "lowest_of_the_charges_tried_at_fermi_levels": "above 1.51 eV", "formation_energy_in_hse06_ev": 3.38, "formation_energy_in_r2scan_ev": 2.19, "correction_included_in_hse06_ev": -0.04, "bonds_of_the_added_Cl": "Al at 2.33, Al at 2.56, Hf at 3.08 Å", "unpaired_electrons_tried_in_either_method": [0], "starts": {"HSE06": 1, "r²SCAN": 10}, "largest_force_ev_per_angstrom": 0.027, "relaxed_positions_of_atoms_that_moved_over_0.15_angstrom": {"Al8": [7.26, 6.06, 5.07], "Hf34": [1.44, 6.12, 10.08], "O51": [8.17, 7.55, 5.1], "O71": [8.49, 5.26, 4.09], "O92": [9.01, 2.05, 8.17], "O93": [8.57, 1.63, 4.38], "O94": [10.35, 5.45, 8.08], "O95": [7.57, 5.42, 1.63], "Cl113": [9.52, 3.72, 5.96]}}]}